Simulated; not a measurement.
{"formula": "Cd4Se3S", "space_group": "Pmn2_1", "property": "point defect", "of": {"defect": "Se on S's site"}, "method": {"name": "HSE06 supercell at one k-point, with the atoms held where r²SCAN+rVV10 left them after a search in PBEsol, and corrected for its size", "program": "VASP 6.6.1, with our DFT code for the band gap and the permittivities, and pydefect 0.10.1 for the correction", "known_error": "This sort of defect wasn't checked systematically, but donors' levels deeper than 0.1 eV were 0.3 eV from measured ones on average, and anion vacancies' 0.5 eV."}, "notes": ["Charges from +2 to −2 were calculated, in a supercell of 48 atoms whose images lie 10.2 Å apart. There, at one mean-value k-point, away from Γ, VASP relaxed 14 defect structures with PBEsol, and then, with r²SCAN+rVV10, the best at each charge that the defect held. A relaxation stops, often at its first step in the second functional, once it is predicted to gain under 4 meV more in the first or 8 meV in the second, and that gain is counted. One that runs out of steps may have up to 50 meV left. The size correction (after Kumagai and Oba) uses a static permittivity of 9.2 to 9.8 by axis.", "VASP then ran HSE06 on one of the defect's structures and on the perfect cell, with the atoms held. Those are the states that were stable in r²SCAN or might become so, and the hybrid hasn't tested any other charge. The valence-band top is the perfect cell's highest level, moved by r²SCAN's step from its k-point to the true top, and the gap of 1.7 eV is HSE06's by our DFT code.", "An electron that might trap itself beside it wasn't sought. Only the nearest neighbours are listed, so longer bonds may be left out.", "The remaining notes are on the crystal's structure and ground state.", "The gap in r²SCAN+rVV10 is typically 20 to 30% too narrow, by our tests."], "values": {"host_band_gap_eV": 1.72, "stable_charges": [0], "transition_levels": []}, "structure": {"cell": {"a": 8.544, "b": 7.399, "c": 6.966}, "sites": [["Cd", "2a", 0, 0.1551, 0], ["Cd", "2a", 0, 0.83, 0.4846], ["Cd", "4b", 0.2437, 0.6707, 0.0009], ["Se", "2a", 0, 0.1633, 0.6203], ["Se", "4b", 0.2491, 0.3324, 0.1211], ["S", "2a", 0, 0.8316, 0.1202]], "relaxed_in": "r²SCAN+rVV10", "starting_structure": "a calculated one from the Alexandria database"}, "ground_state": {"method": "r²SCAN+rVV10", "program": "our DFT code", "energy_above_hull_meV_per_atom": 2, "magnetic_order": "none"}, "notes_on_the_results": {"notes": ["The defect is neutral at every Fermi level, with no level found in the gap. No positive state was found to be stable in the gap. No negative state was found to be stable in the gap.", "Counting from the valence-band top, the study from r²SCAN+rVV10's energies, in the same gap, has no level in the gap.", "At a charge of 0, it has 4 Cd at 2.63 Å, where S had 4 Cd at 2.54 Å."]}, "run_times": {"this_property": ["Our DFT code, r²SCAN single point, 2 runs (16 atoms): 14 s (24 k-points) and 53 s (96 k-points) on 4 vCPUs (AMD EPYC).", "Our DFT code, r²SCAN single point with band energies (16 atoms, 24 k-points, bands at 54 k-points): 22 s on 16 vCPUs (AMD EPYC).", "Our DFT code, r²SCAN single point with band energies, 2 runs (16 atoms, bands at 4 k-points): 22 s (24 k-points) and 43 s (54 k-points) on 4 vCPUs (AMD EPYC).", "Our DFT code, HSE06 single point (16 atoms, 36 k-points): 3.8 min on 16 vCPUs (AMD EPYC).", "Our DFT code, r²SCAN DFPT Γ-point phonons, permittivity and Born charges with their ground state (16 atoms, 54 k-points, 250-point k-mesh for the density and further k-points of its own for the field's response): 6.5 min on 16 vCPUs (AMD EPYC).", "pydefect, finite-size charge corrections, 13 runs: 2 to 3 s each on 4 vCPUs, summing to 27 s.", "Its runs, timed or not, include those on the perfect crystal, and the semilocal search for the defect's structures."]}}